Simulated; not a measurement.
{"formula": "Na4CoAuO5", "space_group": "Cmcm", "property": "altermagnetism and spin splitting", "method": {"name": "r²SCAN+U (U = 2.3 eV on Co)", "program": "dft", "known_error": "Its classing of a given order agreed with a second analysis for all 137 antiferromagnets in our tests, so it is as sure as the calculated order and structure."}, "notes": ["These values belong to the calculated collinear order, which may well not be the real one, and another order would have others.", "The values leave out spin–orbit coupling.", "The remaining notes are on the crystal's structure and ground state.", "In our tests on oxides, the gap in r²SCAN with a U missed measured ones by 0.5 eV on average, and was about as often too wide as too narrow.", "r²SCAN+U can choose the wrong magnetic order, or give one to a crystal that really has none."], "values": {"is_altermagnet": false, "largest_spin_moment_within_a_sphere_μB": 2.75}, "structure": {"cell": {"a": 9.44, "b": 5.772, "c": 10.445}, "sites": [["Na", "8e", 0.3298, 0, 0], ["Na", "8g", 0.1857, 0.1741, 0.25], ["Co", "4c", 0, 0.7287, 0.25], ["Au", "4a", 0, 0, 0], ["O", "4c", 0, 0.4256, 0.25], ["O", "16h", 0.1399, 0.1529, 0.6169]], "relaxed_in": "r²SCAN+U (U = 2.3 eV on Co)", "starting_structure": "a measured one from the Crystallography Open Database"}, "ground_state": {"method": "r²SCAN+U", "program": "dft", "energy_above_hull_meV_per_atom": 12, "magnetic_order": "antiferromagnetic"}, "notes_on_the_results": {"notes": ["In the calculated order, spins are parallel out to 5.77 Å, and opposed in all of the Co–Co pairs at 5.85 Å and in all at 6.09 Å. The real crystal's pattern can be another.", "It isn't an altermagnet, since an inversion takes one spin's atoms to the other's, which makes the two spins' bands the same at every k-point. None of the orders that were searched is one."]}}